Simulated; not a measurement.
{"formula": "V5Mn4Co", "space_group": "P4/mmm", "property": "electric field gradients and quadrupole couplings", "method": {"name": "r²SCAN", "program": "dft", "known_error": "In our tests on 74 crystals, none a known magnet or with a U, 83 quadrupole couplings lay typically 10% from the measured ones, but small ones can be far off, and in four salts with nearly degenerate d orbitals Fe's Mössbauer splittings were mostly 1.6 to 3 times too large."}, "notes": ["The gradients are for atoms at rest. Vzz is the tensor's principal value of largest size. A coupling is the size of eQVzz/h, for the isotope's tabulated quadrupole moment Q (Stone, IAEA, INDC(NDS)-0833, 2021). A site's number counts its element's sites in the structure's order.", "The gradients are those of the magnetic state, whose order, uneven filling of the orbitals or slight distortion can give a site a gradient or an asymmetry that the structure's symmetry forbids. Where it makes a site's atoms differ, the largest is given. An NQR line leaves out the hyperfine field of that order, which would split it.", "The remaining notes are on the crystal's structure and ground state.", "r²SCAN puts the magnetic metals Cr, Fe and Co too low in energy beside many of their compounds, so one that has been made can seem unstable, most of all where that element is among its competing phases.", "r²SCAN can give a metal moments that are too large, or that the real one lacks, and can choose the wrong order.", "r²SCAN's large moments on V made several metals' volumes over 5% too large in our tests."], "caution": "Some of these results are doubtful; see the notes after them.", "structure": {"cell": {"a": 2.966, "c": 14.626}, "sites": [["V", "1a", 0, 0, 0], ["V", "2g", 0, 0, 0.2031], ["V", "2g", 0, 0, 0.4049], ["Mn", "2h", 0.5, 0.5, 0.1013], ["Mn", "2h", 0.5, 0.5, 0.303], ["Co", "1d", 0.5, 0.5, 0.5]], "relaxed_in": "r²SCAN", "starting_structure": "a calculated one from the Alexandria database"}, "values": {"sites": {"V1": {"Vzz_1e21_V_per_m2": 0.4, "asymmetry": 0.0, "Vzz_axis": "along c", "isotope": "51V", "quadrupole_coupling_size_MHz": 0.503, "highest_NQR_line_MHz": 0.108}, "V2": {"Vzz_1e21_V_per_m2": 0.52, "asymmetry": 0.0, "Vzz_axis": "along c", "isotope": "51V", "quadrupole_coupling_size_MHz": 0.658, "highest_NQR_line_MHz": 0.141}, "V3": {"Vzz_1e21_V_per_m2": 0.27, "asymmetry": 0.0, "Vzz_axis": "along c (towards a neighbouring V)", "isotope": "51V", "quadrupole_coupling_size_MHz": 0.334, "highest_NQR_line_MHz": 0.072}, "Mn1": {"Vzz_1e21_V_per_m2": -0.35, "asymmetry": 0.0, "isotope": "55Mn", "quadrupole_coupling_size_MHz": 2.81, "highest_NQR_line_MHz": 0.843}, "Mn2": {"Vzz_1e21_V_per_m2": -1.0, "asymmetry": 0.0, "isotope": "55Mn", "quadrupole_coupling_size_MHz": 7.97, "highest_NQR_line_MHz": 2.39}, "Co": {"Vzz_1e21_V_per_m2": 0.43, "asymmetry": 0.0, "isotope": "59Co", "quadrupole_coupling_size_MHz": 4.4, "highest_NQR_line_MHz": 0.942}}}, "ground_state": {"method": "r²SCAN", "program": "dft", "energy_above_hull_meV_per_atom": 36, "magnetic_order": "ferrimagnetic"}, "notes_on_the_results": {"notes": ["By Löwdin's projections, V1's d orbitals hold 3.94 electrons, and dxy + dx²−y² − (dxz + dyz)/2 − dz² is 0.00, with z along the axis of Vzz; V2's d orbitals hold 3.94 electrons, and dxy + dx²−y² − (dxz + dyz)/2 − dz² is 0.00, with z along the axis of Vzz; V3's d orbitals hold 3.96 electrons, and dxy + dx²−y² − (dxz + dyz)/2 − dz² is 0.00, with z along the axis of Vzz. These counts move charge from anions to cations, so they compare only between sites with like neighbours, and to about 0.03 electron. A positive imbalance makes Vzz more positive, but uneven p orbitals, which aren't counted, often outweigh it.", "At Mn1, Mn2 and Co, a coarser mesh of k-points may change the gradient by up to a quarter, or by 0.04 × 10²¹ V/m² where it is small."]}, "run_times": {"this_property": ["r²SCAN single point with electric field gradients, 2 runs (10 atoms, spin-polarised): 52 s (1,350 k-points) and 1.7 min (3,136 k-points) on 16 vCPUs (AMD EPYC).", "r²SCAN single point (10 atoms, 864 k-points, spin-polarised): 39 s on 16 vCPUs (AMD EPYC).", "Together these used 51 vCPU-minutes."]}}